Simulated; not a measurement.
{"formula": "Sc2ZrNi3Al3", "space_group": "Amm2", "property": "orbital make-up of the electronic states", "method": {"name": "r²SCAN, with Löwdin's projections of the states", "program": "our DFT code", "known_error": "In our tests on 61 crystals, our DFT code and VASP agreed within 0.05 eV on a centre and 1 point on a share nine times in ten, but another choice of orbitals often changes a share by 10 to 60% of itself, and typically moves a centre by 0.1 eV, or by 0.3 for an early metal's d and 0.7 for a metal's p."}, "notes": ["Our DFT code projects the states on free atoms' orbitals, made orthogonal by Löwdin's method, and our own script averages over energy, so counts and shares are approximate.", "A shell's centre is the mean energy of the middle 80% of its filled states, over all its element's atoms, and its marks are the means around their 10% and 90% points. Its count includes its share of the bonds, so a formally empty shell has one too.", "Energies are from the Fermi level, and states are counted down to −12 eV, or −17 for Sc 3d, Zr 4d and Al 3p. A shell may have gaps between its marks, so its centre is a mean and needn't be a level. Weight in a distant band can pull a mark far out, and the centre too.", "Densities of states are of both spins, and are converged to about 5%, except beside narrow peaks and in dips. Those at the Fermi level are averaged over about 0.1 eV, so beside a steep edge they take in its tail.", "The rest of the states lies in shells that aren't named, such as most elements' outer s, or in no orbital, as between the atoms. Most metals' empty p shells aren't projected on, so their neighbours' counts and shares take in part of that weight.", "The d shell of Sc is wide enough to take in part of the neighbours' states, so its weight in the filled states and at the Fermi level can be too high."], "values": {"filled_shells": {"Sc 3d": {"electrons_per_atom": 1.9, "centre_eV": -1.92, "lower_mark_eV": -4.5, "upper_mark_eV": -0.2}, "Zr 4d": {"electrons_per_atom": 3.2, "centre_eV": -2.25, "lower_mark_eV": -4.7, "upper_mark_eV": -0.3}, "Ni 3d": {"electrons_per_atom": 8.9, "centre_eV": -2.14, "lower_mark_eV": -3.1, "upper_mark_eV": -1.2}, "Al 3p": {"electrons_per_atom": 2.5, "centre_eV": -2.8, "lower_mark_eV": -6.0, "upper_mark_eV": -0.4}}, "states_at_the_fermi_level_per_eV_per_atom": 0.62, "mean_states_per_eV_per_atom_in_ranges_from_the_fermi_level": {"−1.5 to 0 eV": 0.7, "−0.3 to 0 eV": 0.76, "0 to 0.3 eV": 0.52, "0 to 1.5 eV": 0.53}, "shares_at_the_fermi_level_percent": {"Al 3p": 28, "Sc 3d": 25, "Ni 3d": 21, "Zr 4d": 14, "the rest": 12}, "states_at_the_fermi_level_per_eV_per_atom_of_its_element": {"Sc 3d": 0.71, "Zr 4d": 0.78, "Ni 3d": 0.39, "Al 3p": 0.51}}, "structure": {"cell": {"a": 3.447, "b": 11.936, "c": 6.888}, "sites": [["Sc", "4d", 0, 0.2059, 0], ["Zr", "2a", 0, 0, 0.3796], ["Ni", "2a", 0, 0, 0.7913], ["Ni", "4e", 0.5, 0.1648, 0.2962], ["Al", "2b", 0.5, 0, 0.0402], ["Al", "4e", 0.5, 0.1254, 0.6699]], "relaxed_in": "r²SCAN", "starting_structure": "a calculated one from the Open Quantum Materials Database"}, "ground_state": {"method": "r²SCAN", "program": "our DFT code", "energy_above_hull_meV_per_atom": 3, "magnetic_order": "none"}, "notes_on_the_results": {"notes": ["Within 1.5 eV of the Fermi level the density of states, per eV and atom and averaged over about 0.1 eV, is highest (1.01) at +1.40 eV. Within 1.5 eV of the Fermi level it is lowest (0.34) at +0.60 eV."]}, "run_times": {"this_property": ["Our DFT code, r²SCAN single point with density of states (9 atoms, 360 k-points, 2,299-point k-mesh for the density of states): 33 s on 16 vCPUs (AMD EPYC)."]}}